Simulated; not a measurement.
{"formula": "K2WOCl5", "space_group": "I4mm", "property": "orbital make-up of the electronic states", "method": {"name": "r²SCAN+U+rVV10 (U = 3 eV on W), with Löwdin's projections of the states", "program": "our DFT code", "known_error": "In our tests on eleven compounds of Cr to Ni, VASP's U, which acts on other orbitals than our DFT code's, gave the d states 1 to 9 points more of the valence edge, in one made the lowest empty state another band's, and moved the d states' centre up by up to 0.4 eV and the anion's p down by up to 0.6 in the five where those were compared, while another choice of orbitals often changes a share by 10 to 60% of itself."}, "notes": ["Our DFT code projects the states on free atoms' orbitals, made orthogonal by Löwdin's method, and our own script averages over energy, so counts and shares are approximate.", "A shell's centre is the mean energy of the middle 80% of its filled states, over all its element's atoms, and its marks are the means around their 10% and 90% points. Its count includes its share of the bonds, so a formally empty shell has one too.", "What a shell has below the lowest energy that is counted, as in the 2s bands of N, O and F, is left out, so its count can be short.", "Energies are from the valence-band top, and states are counted down to −12 eV, or −17 for K 3p. A shell may have gaps between its marks, so its centre is a mean and needn't be a level. Weight in a distant band can pull a mark far out, and the centre too.", "The U lowers the filled states of the shell that it acts on and raises the empty ones, so these figures depend on its size.", "The shares of the highest filled and the lowest empty state are means over any states that are degenerate with them. Those within 0.3 eV can differ, since a flatter band nearby can outweigh that state.", "The rest of the states lies in shells that aren't named, such as most elements' outer s, or in no orbital, as between the atoms. Most metals' empty p shells aren't projected on, so their neighbours' counts and shares take in part of that weight.", "These states are calculated without spin–orbit coupling, which would split W 5d.", "The remaining notes are on the crystal's structure and ground state.", "The magnetic orders were compared without spin–orbit coupling, which is strong on W, and can change which is lowest.", "r²SCAN+U+rVV10 can choose the wrong magnetic order, or give one to a crystal that really has none.", "A U can give moments to a compound with one d electron that really has none, as it does the metal SrVO₃, and VO₂, whose ions really pair."], "caution": "The crystal's structure or ground state is in some doubt; see the notes after the results.", "structure": {"cell": {"a": 6.925, "c": 9.291}, "sites": [["K", "4b", 0, 0.5, 0], ["W", "2a", 0, 0, 0.2273], ["O", "2a", 0, 0, 0.0436], ["Cl", "2a", 0, 0, 0.4976], ["Cl", "8c", 0.2442, 0.2442, 0.2522]], "relaxed_in": "r²SCAN+U+rVV10 (U = 3 eV on W)", "starting_structure": "a calculated one from the Alexandria database"}, "values": {"filled_shells": {"K 3p": {"electrons_per_atom": 6.0, "centre_eV": -12.23, "lower_mark_eV": -12.3, "upper_mark_eV": -12.2}, "W 5d": {"electrons_per_atom": 3.6, "centre_eV": -3.82, "lower_mark_eV": -4.6, "upper_mark_eV": -0.7}, "O 2p": {"electrons_per_atom": 4.6, "centre_eV": -3.49, "lower_mark_eV": -4.5, "upper_mark_eV": -1.7}, "Cl 3p": {"electrons_per_atom": 5.5, "centre_eV": -2.19, "lower_mark_eV": -4.2, "upper_mark_eV": -0.8}}, "shares_within_0.3_eV_of_the_valence_band_top_percent": {"Cl 3p": 51, "W 5d": 46, "the rest": 3}, "shares_within_0.3_eV_of_the_conduction_band_bottom_percent": {"W 5d": 62, "O 2p": 24, "Cl 3p": 9, "the rest": 6}, "shares_of_the_highest_filled_state_percent": {"Cl 3p": 54, "W 5d": 44, "the rest": 2}, "shares_of_the_lowest_empty_state_percent": {"W 5d": 61, "O 2p": 25, "Cl 3p": 7, "the rest": 7}}, "ground_state": {"method": "r²SCAN+U+rVV10", "program": "our DFT code", "energy_above_hull_meV_per_atom": 0, "magnetic_order": "antiferromagnetic"}, "notes_on_the_results": {"notes": ["The highest energy at which K 3p holds most of the states is −12.11 eV, and the next band begins 7.10 eV above that.", "The remaining notes are on the crystal's structure and ground state.", "The electrons with a U may settle in several states, and this is the lowest that a search found in this cell.", "The gap in r²SCAN+U+rVV10 may be too narrow, but a U on Mo or W can also open a gap in a crystal that is really a metal."]}, "run_times": {"this_property": ["Our DFT code, r²SCAN+U+rVV10 single point with density of states (18 atoms, 48 k-points, 486-point k-mesh for the density of states, spin-polarised): 5.0 min on 16 vCPUs (Intel Xeon)."]}}